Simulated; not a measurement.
{"formula": "YCuZnAs2", "space_group": "P3m1", "property": "Seebeck coefficient against doping and temperature", "of": {"carriers": "electrons"}, "method": {"name": "Boltzmann equation at a constant relaxation time, on r²SCAN's bands with spin–orbit coupling", "program": "The DFT code and BoltzTraP2 26.3.1", "known_error": "In our tests on six undoped semimetals at 300 K, it had the wrong sign in four, and missed the measured coefficients by 9 to 177 μV/K. In later tests with the DFT code on ScAs and WSi₂, whose bands overlap by over 1 eV, it had the right signs, and missed their small coefficients by up to 7 μV/K. In our tests on 18 doped crystals with gaps under 1 eV in r²SCAN, it missed 76 measured coefficients by 24 μV/K in the median, and nine in ten by under 100."}, "notes": ["BoltzTraP2 interpolated the bands from 486 k-points that symmetry leaves distinct, and misses further points near the edges by about 1 meV.", "The undoped values hang on the gap, and the coefficient above all on the assumption that electrons and holes have the same relaxation time.", "Each mass is that of one parabolic band with as many electrons and the same conductivity or Seebeck coefficient. Those are of the electrons alone, and count the undoped crystal's own among them.", "The values without an axis are for grains of all orientations side by side.", "While one sign of carrier conducts, the coefficient depends on how the relaxation time changes with energy, and not on its length. The second set of values has scattering in proportion to the density of states, which in doped crystals missed measurements by more, nearly always falling short, and sometimes had the wrong sign.", "Doping only moves the Fermi level in the static crystal's bands, which is crude at 10²¹ per cm³. Phonon drag and polarons are left out, and whether the crystal can be so doped or so heated isn't calculated."], "caution": "Some of these results are doubtful; see the notes after them.", "structure": {"cell": {"a": 4.092, "c": 6.717}, "sites": [["Y", "1a", 0, 0, 0], ["Cu", "1b", "1/3", "2/3", 0.3427], ["Zn", "1c", "2/3", "1/3", 0.6059], ["As", "1b", "1/3", "2/3", 0.731], ["As", "1c", "2/3", "1/3", 0.2377]], "relaxed_in": "r²SCAN", "starting_structure": "a calculated one from the Materials Project"}, "values": {"net_doping_per_cm3": [1e+18, 1e+19, 1e+20, 1e+21], "seebeck_coefficient_microvolt_per_K": {"300 K": [-199, -307, -142, -66], "600 K": [-7, -138, -238, -112], "900 K": [1, -36, -227, -146]}, "seebeck_coefficient_with_scattering_by_density_of_states_microvolt_per_K": {"300 K": [202, -180, -87, -31], "600 K": [128, 117, -96, -57], "900 K": [102, 101, 23, -79]}, "seebeck_coefficient_by_axis_microvolt_per_K": {"a": {"300 K": [-149, -311, -150, -75], "600 K": [3, -130, -254, -121], "900 K": [-13, -50, -243, -154]}, "c": {"300 K": [-323, -300, -125, -26], "600 K": [-41, -161, -195, -62], "900 K": [46, 11, -171, -99]}}, "conductivity_over_relaxation_time_1e18_per_ohm_m_s": {"300 K": [0.13, 0.69, 6.3, 50], "600 K": [1.3, 1.4, 5.8, 49], "900 K": [4.1, 4.0, 6.4, 47]}, "conductivity_over_relaxation_time_by_axis_1e18_per_ohm_m_s": {"a": {"300 K": [0.14, 0.67, 6.3, 62], "600 K": [1.5, 1.5, 6.3, 61], "900 K": [4.7, 4.7, 7.5, 59]}, "c": {"300 K": [0.12, 0.72, 6.4, 26], "600 K": [0.93, 1.1, 4.7, 24], "900 K": [2.9, 2.8, 4.2, 21]}}, "undoped_seebeck_coefficient_microvolt_per_K": {"300 K": 33, "600 K": 8, "900 K": 5}, "undoped_seebeck_coefficient_with_scattering_by_density_of_states_microvolt_per_K": {"300 K": 221, "600 K": 128, "900 K": 102}, "undoped_seebeck_coefficient_by_axis_microvolt_per_K": {"a": {"300 K": 81, "600 K": 18, "900 K": -9}, "c": {"300 K": -134, "600 K": -24, "900 K": 50}}, "undoped_conductivity_over_relaxation_time_1e18_per_ohm_m_s": {"300 K": 0.13, "600 K": 1.3, "900 K": 4.1}, "undoped_conductivity_over_relaxation_time_by_axis_1e18_per_ohm_m_s": {"a": {"300 K": 0.15, "600 K": 1.5, "900 K": 4.7}, "c": {"300 K": 0.088, "600 K": 0.93, "900 K": 2.9}}, "undoped_carriers_of_each_sign_per_cm3": {"300 K": 6.6e+17, "600 K": 8.4e+18, "900 K": 3e+19}, "fermi_level_above_the_conduction_band_bottom_eV": {"300 K": [-0.08, -0.03, 0.05, 0.22], "600 K": [-0.13, -0.1, 0.01, 0.2], "900 K": [-0.16, -0.14, -0.05, 0.18]}, "conductivity_mass_in_electron_masses": {"300 K": [0.41, 0.42, 0.45, 0.56], "600 K": [0.48, 0.48, 0.5, 0.58], "900 K": [0.54, 0.54, 0.54, 0.6]}, "seebeck_mass_in_electron_masses": {"300 K": [1.1, 1.2, 1.2, 2.3], "600 K": [1.4, 1.5, 1.5, 2.1], "900 K": [1.7, 1.7, 1.8, 2.0]}, "highest_power_factor_over_relaxation_time_1e10_W_per_m_K2_s": {"300 K": 22, "600 K": 60, "900 K": 99}, "doping_at_that_power_factor_per_cm3": {"300 K": 9e+20, "600 K": 9e+20, "900 K": 1e+21}, "seebeck_coefficient_at_that_power_factor_microvolt_per_K": {"300 K": -70, "600 K": -116, "900 K": -146}, "with_a_coefficient_of_at_least_100_microvolt_per_K": {"highest_power_factor_over_relaxation_time_1e10_W_per_m_K2_s": {"300 K": 14}, "doping_at_that_power_factor_per_cm3": {"300 K": 2e+20}, "seebeck_coefficient_at_that_power_factor_microvolt_per_K": {"300 K": -100}}, "gap_of_these_bands_eV": 0.13}, "ground_state": {"method": "r²SCAN", "program": "dft", "energy_above_hull_meV_per_atom": 9, "magnetic_order": "none"}, "notes_on_the_results": {"notes": ["The undoped crystal's own electrons and holes change the coefficient by 10 μV/K or more up to 10¹⁸ per cm³ at 300 K, up to 10¹⁹ at 600 K and up to 10²⁰ at 900 K, and the second set's often at heavier doping and lower temperature too. Those values, of which some even have their sign reversed, hang on the gap, and on giving electrons and holes the same relaxation time. r²SCAN usually makes a gap too narrow. HSE06 gives these bands a gap of 0.37 eV.", "The bands have a gap of 0.13 eV, against a gap of 0.20 eV without spin–orbit coupling. A narrow gap or an overlap can change much with the method, and these results with it.", "Within 0.3 eV of their bottom, the conduction bands have minima at L (3 valleys) and at M (3 valleys, 0.17 eV higher). Valleys with a barrier of under 15 meV between them count as one.", "The highest power factor is sought among the dopings of 10¹⁷ to 10²¹ per cm³ that give the coefficient the carriers' own sign, and leave the Fermi level within 0.5 eV of the gap. At 900 K it is still rising at one of those limits. At 300 K its coefficient is under 100 μV/K in size, so the carriers' own conduction of heat would leave a poor thermoelectric.", "The remaining notes are on the crystal's structure and ground state.", "In r²SCAN, a gap as narrow as this crystal's is often half the real one, or less."]}, "run_times": {"this_property": ["r²SCAN+SOC single point with band energies, 3 runs (5 atoms, 240 k-points): from 5 s (bands at 54 k-points) to 30 s (bands at 252 k-points) on 16 vCPUs, summing to 60 s.", "r²SCAN+SOC single point with band energies (5 atoms, 240 k-points, bands at 21 k-points): 29 s on 4 vCPUs (Intel Xeon).", "BoltzTraP2, band interpolation and Boltzmann transport (5 atoms, 12 bands, 486 irreducible k-points): 29 s on 4 vCPUs (AMD EPYC).", "BoltzTraP2, band interpolation and search for valleys (5 atoms, 12 bands, 486 irreducible k-points): 28 s on 4 vCPUs (AMD EPYC).", "Together these used 22 vCPU-minutes."]}}